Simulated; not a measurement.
{"formula": "K2CuNbS4", "space_group": "Fddd", "property": "the gap in a hybrid made for molecules, with unscreened exchange at long range", "method": {"name": "a long-range corrected hybrid, starting from the crystal as relaxed in r²SCAN+rVV10", "program": "dft", "settings": {"hybrid": "CAM-B3LYP"}, "run_in": "CAM-B3LYP", "as_run": ["The DFT code calculated the crystal as relaxed in r²SCAN+rVV10, with no atom moved, in CAM-B3LYP, which has 19% exact exchange at short range and 65% at long range, with parameters fitted to molecules."], "in_general": "CAM-B3LYP (Yanai et al., 2004) and LC-ωPBE (Vydrov and Scuseria, 2006) lack a crystal's screening. Spin–orbit coupling and zero-point motion are left out. Allowing for those, in our tests CAM-B3LYP's gaps were 1 to 3 eV too wide in semiconductors and main-group oxides, and LC-ωPBE's 4 to 5, reaching 5 and 7 with partly filled d shells. CAM-B3LYP was within about 1 eV in alkali halides and alkaline-earth fluorides. The DFT code gives the levels and the moments. Our own scripts find the band edges, taking levels between the k-mesh's points from a like hybrid of shorter range."}, "notes": ["The DFT code calculated the crystal as relaxed in r²SCAN+rVV10, with no atom moved, in CAM-B3LYP, which has 19% exact exchange at short range and 65% at long range, with parameters fitted to molecules."], "structure": {"origin_choice": 2, "cell": {"a": 5.525, "b": 12.969, "c": 22.868}, "sites": [["K", "16g", 0.125, 0.125, 0.446], ["Cu", "8a", 0.125, 0.125, 0.125], ["Nb", "8b", 0.125, 0.125, 0.625], ["S", "32h", 0.1196, 0.2732, 0.9313]], "relaxed_in": "r²SCAN+rVV10", "starting_structure": "a measured one from the Crystallography Open Database"}, "values": {"band_gap_by_CAM-B3LYP_in_eV": 5.81}, "notes_on_the_results": {"notes": ["Band gap (CAM-B3LYP): 5.81 eV, indirect, from a point near k = (0.47, 0, 0) to a point near k = (0, 0, 0.72). The least direct gap is 6.00 eV, at a point near k = (0.47, 0, 0). r²SCAN+rVV10's own gap is 2.20 eV, and its least direct gap is 2.41 eV. Here k is in the reciprocal axes of the conventional cell."]}, "run_times": {"this_calculation": ["CAM-B3LYP single point (16 atoms, 30 k-points): 1.9 min on 16 vCPUs (Intel Xeon).", "The DFT code, double-range-separated hybrid single point with band energies (16 atoms, 30 k-points, bands at 5 k-points): 3.8 min on 16 vCPUs (Intel Xeon).", "Together these used 91 vCPU-minutes."]}}